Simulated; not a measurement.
{"material": "amorphous HfSiO₄", "defect": "As in place of Hf", "method": "These results are calculated by density functional theory, in the hybrid HSE06 unless a key names another functional. The film is modelled by 6 periodic cells, with no surface, which were chosen from 8 for a low energy, a wide gap and few dangling bonds. First the learned potential PET-MAD-S 1.6 quenched them from the melt at about 70 K/ps, with springs to keep hot anions from pairing. r²SCAN then aged each by keeping whichever of over 100 local disturbances lowered it, and r²SCAN+rVV10 relaxed it to zero stress. Plain r²SCAN then relaxed its atoms once more. Each site is a random Hf atom of a cell. The film only relaxes about the defect, and isn't melted or annealed with it, so an impurity that was there during growth may be bonded otherwise. Our plane-wave PAW DFT code relaxed each charge at fixed volume and spin, first in r²SCAN (500 eV) from distorted starts and from the neighbouring charges' structures, and then in HSE06 (450 eV) from the best of those, at Γ. Spin–orbit coupling and zero-point motion are left out. Charged cells have Kumagai and Oba's correction, and vertical levels that of Gake et al., both in our own code, with the film's dielectric constants from perturbation theory in r²SCAN, at Γ in one to three of its cells.", "known_error": "In our tests, mostly on vacancies, H and main-group guests in oxides and nitrides, a site's thermodynamic level in HSE06 moved by 0.05 eV in VASP at the same structures (root mean square), by 0.2 in a cell four times as large, and by 0.2 with 60% more starts, which moved a mean of six sites by 0.1. Most hardly moved, and a few by 1 eV or more. Those starts moved HSE06's vertical levels by 0.4 eV, and formation energies in both HSE06 and r²SCAN by 0.2, apart from two sites in Si₃N₄. Where we compared them, HSE06's gaps of such cells lay from about 1.5 eV under measured ones (SiO₂ and AlN) to about 1 over (Nb₂O₅), so whether a level near an edge is in a real film's gap isn't settled.", "check_against_measurements": "In HSE06, eleven vertical levels in amorphous oxides were 0.9 eV from measured absorption, photoemission and detrapping energies (root mean square), which misses our bar of 0.6, though an absorption also has the attraction that these leave out. The error in a change was 1.2 eV, against 2.1 for predicting none. HSE06's thermodynamic levels in two silicate glasses failed against redox potentials in melts: under 80% of pairs were in order, and changes were worse than predicting none. A melt compensates each charge and these cells don't, and the errors follow the defect's charge, by about 1 eV for each unit.", "definitions": "A level is the Fermi level at which two relaxed charges are equal in energy, whatever barrier lies between them. A vertical level keeps the atoms of its first charge, and has no attraction between electron and hole. Each method's edges are its own highest filled and lowest empty levels of the same cell with nothing added. They can be tail states, and they and the film's own traps can lie on the miscoordinated atoms that a fast quench leaves. U is the level at which a charge gains an electron less that at which it loses one. It is given only at sites where every carrier is on or beside the defect, and the spin on the As changes in both steps with no bond between anions made or broken, so its mean needn't be the difference of the mean levels. A carrier counts as spread if under about half of it lies in a sphere of 15 atoms' volume. So small a cell can't hold a shallow, hydrogen-like state. A state with no unpaired electron is spin-restricted. Each method has its own state of each charge, which is the lowest that it found, except that one with a spread carrier has to be 0.7 eV lower to count, and one with a carrier trapped elsewhere 0.5 eV. Charges that weren't tried can be lower, as the film itself can trap further carriers. A bond is any contact within 0.45 Å of the covalent radii's sum that no third atom bridges at over 80°. Formation energies have the Fermi level at the method's own valence edge, and exchange atoms with black As and hcp Hf. They leave out what the glass itself gained, where undoing the defect shows a gain. If the As held all the change, its formal valence would be the charge plus 4. An atom's spin or share is that in its Voronoi cell.", "charges_tried": ["+1", "0", "−1"], "site": "2 of 6", "place_angstrom": [1.45, 8.65, 7.02], "bonds_of_the_Hf_that_was_there_in_r2scan": "O at 1.95, O at 2.04, O at 2.08, O at 2.09, O at 2.12, O at 2.25 Å", "the_host_cells_atoms_by_number_of_bonds_in_r2scan": {"Hf": {"5": 3, "6": 8, "7": 5, "8": 2}, "O": {"2": 35, "3": 32, "4": 5}, "Si": {"4": 18}}, "structure_before_relaxing_made_from_the_r2scan_host": {"lattice_angstrom": [[11.216, -0.168, -0.146], [-0.168, 11.274, -0.493], [-0.139, -0.49, 11.715]], "positions_angstrom": {"Hf1": [1.93, 1.25, 8.39], "Hf2": [2.91, 9.06, 1.54], "Hf3": [10.09, 8.39, 4.92], "Hf4": [0.16, 4.84, 1.02], "Hf5": [9.53, 5.81, 10.0], "Hf6": [2.87, 10.13, 9.76], "Hf7": [6.29, 4.38, 2.33], "Hf8": [3.73, 6.86, 9.02], "Hf9": [10.75, 9.46, 1.72], "Hf10": [5.75, 0.67, 1.84], "Hf11": [9.83, 2.53, 3.53], "Hf12": [9.43, 9.12, 8.58], "Hf13": [6.83, 5.53, 8.17], "Hf14": [1.08, 7.36, 10.75], "Hf15": [6.08, 7.21, 0.32], "Hf16": [0.97, 0.13, 5.03], "Hf17": [6.47, 8.53, 9.3], "O18": [9.74, 5.62, 2.14], "O19": [7.27, 0.01, 6.18], "O20": [1.06, 9.47, 5.3], "O21": [1.35, 10.7, 2.19], "O22": [5.61, 6.73, 10.04], "O23": [9.31, 8.12, 2.23], "O24": [11.22, 6.27, -0.28], "O25": [7.49, 9.39, 7.6], "O26": [4.58, 8.04, 1.12], "O27": [2.6, 1.83, 1.89], "O28": [9.45, 2.21, 8.17], "O29": [4.78, 4.81, 3.42], "O30": [7.71, 4.03, 3.76], "O31": [6.89, 4.81, 6.34], "O32": [3.09, 2.79, 7.92], "O33": [0.94, 1.02, 6.74], "O34": [7.64, 3.45, 0.33], "O35": [2.51, 5.75, 4.5], "O36": [10.19, -0.3, 8.95], "O37": [7.93, 9.89, 9.94], "O38": [8.47, 1.25, 4.09], "O39": [7.17, 4.47, 9.86], "O40": [9.7, 3.88, 11.03], "O41": [3.83, 0.64, 9.33], "O42": [7.16, 6.43, 2.04], "O43": [5.62, 9.14, 5.75], "O44": [0.48, 1.97, 9.48], "O45": [6.55, 2.37, 5.43], "O46": [9.89, 2.95, 1.48], "O47": [4.76, 4.96, 8.35], "O48": [11.25, 4.01, 7.08], "O49": [0.69, 6.78, 6.68], "O50": [2.0, 0.77, -0.49], "O51": [8.05, 7.11, 8.97], "O52": [5.71, 2.35, 10.27], "O53": [11.26, 1.35, 3.76], "O54": [1.95, -0.84, 8.53], "O55": [7.51, 0.28, 1.08], "O56": [3.42, 7.96, 6.87], "O57": [9.55, 10.2, 0.39], "O58": [0.28, 7.05, 3.86], "O59": [8.51, 6.8, -0.02], "O60": [8.97, 4.82, 8.13], "O61": [2.76, 0.8, 4.42], "O62": [4.92, 6.66, 5.15], "O63": [4.0, 4.26, 5.93], "O64": [10.4, 7.92, 9.88], "O65": [4.52, 8.95, 9.31], "O66": [2.79, 6.28, 10.58], "O67": [2.41, 8.95, 11.32], "O68": [0.91, 8.43, 1.08], "O69": [9.02, 3.35, 5.86], "O70": [3.8, 10.9, 1.83], "O71": [0.2, 5.91, 9.16], "O72": [5.77, 7.29, 7.58], "O73": [6.1, 0.27, 3.76], "O74": [1.98, 8.13, 9.0], "O75": [10.45, 9.96, 3.64], "O76": [1.57, 5.7, 2.08], "O77": [9.32, 1.36, 10.7], "O78": [4.89, 0.57, -0.14], "O79": [2.42, 5.34, 7.86], "O80": [9.3, 6.49, 4.73], "O81": [10.82, 4.25, 3.93], "O82": [3.54, 2.85, -0.38], "O83": [6.97, 9.04, -0.13], "O84": [8.25, 8.99, 5.14], "O85": [5.72, 2.57, 1.97], "O86": [-0.79, 8.85, 7.06], "O87": [5.74, 5.06, 0.31], "O88": [2.63, 7.98, 3.17], "O89": [1.11, 3.29, 0.37], "Si90": [7.08, 0.92, 4.85], "Si91": [2.23, 2.15, 0.32], "Si92": [10.29, 5.73, 3.76], "Si93": [9.19, 3.06, 0.0], "Si94": [7.47, 3.69, 5.36], "Si95": [4.91, 7.8, 6.26], "Si96": [8.21, -0.95, 0.35], "Si97": [8.7, 6.79, 1.59], "Si98": [3.6, 4.21, 7.48], "Si99": [6.42, 3.61, 10.97], "Si100": [4.05, 5.35, 4.75], "Si101": [7.13, 9.71, 6.02], "Si102": [10.17, 1.27, 9.29], "Si103": [1.81, 6.64, 3.36], "Si104": [4.61, 1.87, -1.09], "Si105": [2.7, 0.56, 2.85], "Si106": [0.77, 5.55, 7.69], "Si107": [9.69, 3.58, 7.34], "As108": [1.45, 8.65, 7.02]}}, "gap_in_hse06_ev": 6.01, "gap_in_r2scan_ev": 4.84, "levels": [{"charges": "+1/0", "above_valence_edge_in_hse06_ev": 3.56, "below_conduction_edge_in_hse06_ev": 2.45, "above_valence_edge_in_r2scan_ev": 2.65}, {"charges": "0/−1", "above_valence_edge_in_hse06_ev": 2.63, "below_conduction_edge_in_hse06_ev": 3.38, "above_valence_edge_in_r2scan_ev": 1.83}, {"charges": "+1/−1", "above_valence_edge_in_hse06_ev": 3.1, "below_conduction_edge_in_hse06_ev": 2.91, "above_valence_edge_in_r2scan_ev": 2.24}], "vertical_levels": [{"from_charge": "+1", "to_charge": "0", "above_valence_edge_in_hse06_ev": 5.73, "below_conduction_edge_in_hse06_ev": 0.28}, {"from_charge": "0", "to_charge": "+1", "above_valence_edge_in_hse06_ev": 1.59, "below_conduction_edge_in_hse06_ev": 4.42}, {"from_charge": "0", "to_charge": "−1", "above_valence_edge_in_hse06_ev": 4.81, "below_conduction_edge_in_hse06_ev": 1.2}, {"from_charge": "−1", "to_charge": "0", "above_valence_edge_in_hse06_ev": 0.81, "below_conduction_edge_in_hse06_ev": 5.2}], "u_by_charge_in_hse06_ev": {"0": -0.93}, "states_in_hse06": [{"charge": "+1", "unpaired_electrons": 0, "lowest_of_the_charges_tried_at_fermi_levels": "below 3.10 eV", "formation_energy_in_r2scan_ev": 5.77, "correction_included_in_hse06_ev": -0.01, "bonds_of_the_added_As": "O at 1.70, O at 1.72, O at 1.73, O at 1.79, O at 2.01 Å", "unpaired_electrons_tried_in_either_method": [0], "starts": {"HSE06": 1, "r²SCAN": 8}, "largest_force_ev_per_angstrom": 0.034, "relaxed_positions_of_atoms_that_moved_over_0.15_angstrom": {"Hf1": [1.96, 1.3, 8.58], "Hf3": [10.59, 8.07, 5.37], "Hf6": [3.19, 10.31, 9.95], "Hf9": [10.74, 9.34, 1.92], "Hf12": [9.39, 9.14, 8.43], "Hf14": [0.94, 7.44, 10.63], "Hf16": [1.11, 0.04, 5.15], "O19": [7.69, -0.3, 5.95], "O20": [1.52, 9.25, 5.62], "O25": [7.22, 9.63, 7.85], "O27": [2.43, 1.8, 1.84], "O31": [6.81, 4.6, 6.38], "O32": [2.91, 2.91, 8.02], "O33": [1.14, 0.8, 6.9], "O36": [10.0, -0.26, 8.85], "O37": [8.14, 9.7, 10.06], "O38": [8.5, 1.21, 3.9], "O41": [3.95, 0.85, 9.35], "O43": [5.98, 8.91, 5.65], "O45": [6.67, 2.1, 5.5], "O49": [0.41, 6.76, 6.53], "O50": [2.1, 1.01, -0.71], "O52": [5.86, 2.42, 10.32], "O53": [11.27, 1.25, 4.03], "O54": [2.38, -0.86, 8.59], "O56": [3.53, 8.19, 6.97], "O57": [9.57, 10.24, 0.65], "O62": [4.83, 6.63, 5.26], "O66": [2.69, 6.44, 10.49], "O67": [2.26, 9.07, 11.17], "O73": [6.17, 0.09, 3.76], "O74": [1.89, 8.0, 8.7], "O75": [10.76, 9.62, 3.98], "O79": [2.34, 5.47, 7.71], "O82": [3.69, 2.96, -0.22], "O84": [8.82, 8.79, 6.26], "O86": [-0.08, 9.09, 7.43], "O89": [1.2, 3.44, 0.25], "Si90": [7.23, 0.73, 4.78], "Si94": [7.45, 3.52, 5.39], "Si101": [7.36, 9.58, 6.22], "Si104": [4.72, 2.03, -1.05], "As108": [1.71, 8.98, 7.29]}}, {"charge": "0", "unpaired_electrons": 1, "carriers": "on or beside the defect", "formation_energy_in_r2scan_ev": 8.42, "bonds_of_the_added_As": "O at 1.75, O at 1.79, O at 1.80, O at 1.93, O at 2.26 Å", "atoms_with_most_spin": [{"atom": "As108", "spin": 0.38}, {"atom": "O20", "spin": 0.16, "from_the_added_atom_angstrom": 1.8, "bonds": "As at 1.79, Hf at 2.16, Hf at 2.30 Å"}, {"atom": "O74", "spin": 0.16, "from_the_added_atom_angstrom": 1.9, "bonds": "As at 1.93, Hf at 2.16, Hf at 2.20, Hf at 2.26 Å"}, {"atom": "O56", "spin": 0.1, "from_the_added_atom_angstrom": 2.3, "bonds": "Si at 1.60, Hf at 2.25, As at 2.26 Å"}], "other_minima": [{"uncorrected_energy_over_this_in_hse06_ev": 0.35, "unpaired_electrons": 1}], "unpaired_electrons_tried_in_either_method": [1], "starts": {"HSE06": 2, "r²SCAN": 13}, "largest_force_ev_per_angstrom": 0.04, "relaxed_positions_of_atoms_that_moved_over_0.15_angstrom": {"Hf1": [1.93, 1.33, 8.52], "Hf3": [10.53, 8.14, 5.33], "Hf6": [3.03, 10.19, 9.8], "Hf9": [10.72, 9.35, 1.91], "Hf14": [1.02, 7.5, 10.69], "Hf17": [6.55, 8.5, 9.43], "O19": [7.66, -0.27, 5.96], "O20": [1.31, 9.44, 5.5], "O21": [1.33, 10.64, 2.34], "O23": [9.2, 8.11, 2.13], "O25": [7.22, 9.67, 7.85], "O27": [2.39, 1.73, 1.82], "O31": [6.81, 4.59, 6.41], "O32": [2.93, 2.96, 8.06], "O36": [10.01, -0.26, 8.87], "O37": [8.14, 9.72, 10.07], "O38": [8.47, 1.24, 3.91], "O43": [6.02, 8.89, 5.62], "O45": [6.64, 2.11, 5.5], "O47": [4.66, 5.07, 8.3], "O49": [0.3, 6.73, 6.43], "O50": [2.01, 0.94, -0.74], "O52": [5.81, 2.3, 10.39], "O53": [11.22, 1.28, 3.91], "O54": [2.27, -0.77, 8.42], "O56": [3.68, 8.06, 7.0], "O57": [9.58, 10.28, 0.65], "O65": [4.59, 8.94, 9.45], "O66": [2.71, 6.42, 10.49], "O67": [2.32, 9.11, 11.32], "O71": [0.16, 6.07, 9.03], "O72": [5.92, 7.27, 7.62], "O73": [6.16, 0.11, 3.75], "O74": [2.04, 8.33, 8.98], "O75": [10.57, 9.69, 3.92], "O79": [2.31, 5.52, 7.67], "O84": [8.79, 8.81, 6.25], "O86": [-0.16, 9.03, 7.43], "O89": [1.16, 3.38, 0.25], "Si90": [7.2, 0.75, 4.77], "Si94": [7.43, 3.52, 5.4], "Si95": [5.08, 7.75, 6.28], "Si96": [8.29, -1.01, 0.46], "Si98": [3.46, 4.32, 7.47], "Si101": [7.35, 9.61, 6.23], "Si106": [0.65, 5.65, 7.55], "As108": [1.63, 8.98, 7.2]}}, {"charge": "−1", "unpaired_electrons": 0, "carriers": "on or beside the defect", "lowest_of_the_charges_tried_at_fermi_levels": "above 3.10 eV", "formation_energy_in_r2scan_ev": 10.26, "correction_included_in_hse06_ev": 0.3, "bonds_of_the_added_As": "O at 1.72, O at 1.81, O at 1.90 Å", "unpaired_electrons_tried_in_either_method": [0, 2], "starts": {"HSE06": 1, "r²SCAN": 27}, "largest_force_ev_per_angstrom": 0.045, "relaxed_positions_of_atoms_that_moved_over_0.15_angstrom": {"Hf3": [10.19, 7.91, 5.21], "Hf9": [10.8, 9.37, 1.98], "Hf11": [9.93, 2.29, 3.33], "Hf14": [1.08, 7.51, 10.69], "Hf16": [1.21, 0.1, 5.09], "O18": [9.75, 5.5, 2.04], "O19": [7.55, -0.14, 6.04], "O20": [2.4, 10.04, 5.32], "O21": [1.46, 10.59, 2.33], "O27": [2.35, 1.65, 1.6], "O32": [2.97, 2.94, 8.02], "O36": [10.33, -0.22, 8.96], "O43": [5.77, 9.13, 5.7], "O44": [0.42, 2.15, 9.37], "O45": [6.61, 2.24, 5.52], "O46": [9.97, 2.86, 1.35], "O47": [4.64, 5.09, 8.32], "O49": [0.18, 6.64, 6.38], "O50": [1.97, 0.92, -0.94], "O53": [11.15, 0.9, 3.62], "O54": [2.28, -0.82, 8.35], "O56": [3.57, 8.17, 6.97], "O57": [9.55, 10.19, 0.66], "O58": [0.24, 6.83, 3.77], "O61": [2.69, 1.17, 4.22], "O67": [2.37, 9.12, 11.36], "O71": [0.15, 6.11, 9.03], "O74": [2.09, 8.29, 9.04], "O75": [10.98, 9.47, 4.05], "O79": [2.29, 5.53, 7.67], "O80": [9.21, 6.18, 4.61], "O81": [10.82, 4.02, 3.8], "O84": [8.34, 8.67, 5.2], "O89": [1.11, 3.35, 0.15], "Si91": [2.18, 2.17, 0.08], "Si92": [10.27, 5.5, 3.67], "Si98": [3.45, 4.34, 7.48], "Si101": [7.32, 9.58, 6.0], "Si106": [0.61, 5.67, 7.54], "As108": [1.94, 9.09, 6.68]}}]}